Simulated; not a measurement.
{"formula": "Li4NiGeO6", "space_group": "C2", "property": "electric field gradients and quadrupole couplings", "method": {"name": "r²SCAN+U (U = 2.4 eV on Ni)", "program": "our DFT code", "known_error": "In our tests on 74 crystals, none a known magnet or with a U, 83 quadrupole couplings lay typically 10% from the measured ones, but small ones can be far off, and in four salts with nearly degenerate d orbitals Fe's Mössbauer splittings were mostly 1.6 to 3 times too large."}, "notes": ["The gradients are for atoms at rest. Vzz is the tensor's principal value of largest size. A coupling is the size of eQVzz/h, for the isotope's tabulated quadrupole moment Q (Stone, IAEA, INDC(NDS)-0833, 2021). A site's number counts its element's sites in the structure's order.", "The gradient at Ni is less sure than the known error says. In our repeats of gradients over 0.3 × 10²¹ V/m² that passed our other checks, our DFT code's and VASP's sizes differed by over a quarter at 17 of 48 sites of Ni and 12 of 44 of Ir, against 4% of all others.", "The remaining notes are on the crystal's structure and ground state.", "In a compound of low-spin Fe, Co or Ni without moments, the gap in r²SCAN+U can be too wide as well as too narrow."], "caution": "Some of these results are doubtful; see the notes after them.", "values": {"sites": {"Li1": {"Vzz_1e21_V_per_m2": 0.128, "asymmetry": 0.45, "Vzz_axis": "towards a neighbouring O", "isotope": "7Li", "quadrupole_coupling_size_MHz": 0.124, "highest_NQR_line_MHz": 0.064}, "Li2": {"Vzz_1e21_V_per_m2": 0.043, "asymmetry": 0.49, "Vzz_axis": "at 82° to its shortest bond (to O)", "isotope": "7Li", "quadrupole_coupling_size_MHz": 0.041, "highest_NQR_line_MHz": 0.021}, "Li3": {"Vzz_1e21_V_per_m2": -0.164, "asymmetry": 0.14, "Vzz_axis": "towards a neighbouring O", "isotope": "7Li", "quadrupole_coupling_size_MHz": 0.158, "highest_NQR_line_MHz": 0.079}, "Li4": {"Vzz_1e21_V_per_m2": 0.013, "asymmetry": 0.02, "Vzz_axis": "towards a neighbouring O", "isotope": "7Li", "quadrupole_coupling_size_MHz": 0.012, "highest_NQR_line_MHz": 0.006}, "Ni": {"Vzz_1e21_V_per_m2": -0.25, "asymmetry": 0.98, "isotope": "61Ni", "quadrupole_coupling_size_MHz": 0.975, "highest_NQR_line_MHz": 0.56}, "Ge": {"Vzz_1e21_V_per_m2": 1.48, "asymmetry": 0.31, "isotope": "73Ge", "quadrupole_coupling_size_MHz": 7.02, "highest_NQR_line_MHz": 1.16}, "O1": {"Vzz_1e21_V_per_m2": -9.66, "asymmetry": 0.84, "isotope": "17O", "quadrupole_coupling_size_MHz": 5.98, "highest_NQR_line_MHz": 1.62}, "O2": {"Vzz_1e21_V_per_m2": -9.89, "asymmetry": 0.92, "isotope": "17O", "quadrupole_coupling_size_MHz": 6.12, "highest_NQR_line_MHz": 1.64}, "O3": {"Vzz_1e21_V_per_m2": -10.2, "asymmetry": 0.95, "isotope": "17O", "quadrupole_coupling_size_MHz": 6.3, "highest_NQR_line_MHz": 1.68}}}, "structure": {"cell": {"a": 4.889, "b": 8.469, "c": 4.992, "beta": 109.14}, "sites": [["Li", "2a", 0, 0, 0], ["Li", "2a", 0, 0.3229, 0], ["Li", "2a", 0, 0.644, 0], ["Li", "2b", 0, 0.1589, 0.5], ["Ni", "2b", 0, 0.4916, 0.5], ["Ge", "2b", 0, 0.8253, 0.5], ["O", "4c", 0.2152, 0.6577, 0.7251], ["O", "4c", 0.2444, 0.4794, 0.2782], ["O", "4c", 0.2479, 0.8394, 0.2779]], "relaxed_in": "r²SCAN+U (U = 2.4 eV on Ni)", "starting_structure": "a calculated one from the Open Quantum Materials Database"}, "ground_state": {"method": "r²SCAN+U", "program": "our DFT code", "energy_above_hull_meV_per_atom": 0, "magnetic_order": "none"}, "notes_on_the_results": {"notes": ["Where the asymmetry is near 1, Vzz's sign and axis say little."]}, "run_times": {"this_property": ["Our DFT code, r²SCAN+U single point with electric field gradients (12 atoms, 448 k-points): 53 s on 4 vCPUs (Intel Xeon)."]}}